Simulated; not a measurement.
{"formula": "CoGa2O4", "space_group": "Imma", "property": "the electronic and static permittivities, Born charges and optical vibrations at Γ", "method": {"name": "the dielectric response, starting from the crystal as relaxed in r²SCAN+D3", "program": "our DFT code", "run_in": "r²SCAN+D3, with HSE06's ε∞", "as_run": ["Our DFT code calculated the vibrations at Γ and the Born charges in r²SCAN+D3, from the forces and the Berry phases with atoms moved, for the relaxed crystal, in its magnetic order. Perturbation theory here doesn't take that functional with spin, so the electronic permittivity is HSE06's, on the same structure. In our tests HSE06's electronic permittivity was 5% below the measured one in MnO, and 7 to 25% below PBEsol+U's in four oxides."], "by_quantity": ["birefringence: HSE06, on the structure from r²SCAN+D3, of the electrons alone, at long wavelengths; in size", "electronic permittivity: HSE06, on the structure from r²SCAN+D3", "refractive index: HSE06, on the structure from r²SCAN+D3, of the electrons alone, at long wavelengths"], "in_general": "Perturbation theory gives the electronic permittivity and, except in most magnets, the Born charges. Where it can't take the ground state's functional, another stands in. Harmonic vibrations give the ions' part. Against measurements, r²SCAN's electronic permittivity was typically 5% off (HSE06's 2%), at worst 31% high or 66% low, and the top frequency 3%. Across 120 crystals, r²SCAN's static permittivity was typically 4% off below 20, and 21% above. Our DFT code gives the electrons' response and force constants. A repeat uses VASP. Our own scripts take slopes where runs give only forces or Berry phases, impose symmetry and sum rules, find the modes, and apply Gonze and Lee's formulas.", "caveats": ["The real crystal is a cubic spinel with somewhat over half its Co on octahedral sites, mixed with Ga, and the rest on tetrahedral ones. This is an ordered model with all of it on octahedral sites, in Imma, whose a and b axes lie at 45° to the cube's."]}, "notes": ["Our DFT code calculated the vibrations at Γ and the Born charges in r²SCAN+D3, from the forces and the Berry phases with atoms moved, for the relaxed crystal, in its magnetic order. Perturbation theory here doesn't take that functional with spin, so the electronic permittivity is HSE06's, on the same structure. In our tests HSE06's electronic permittivity was 5% below the measured one in MnO, and 7 to 25% below PBEsol+U's in four oxides."], "structure": {"cell": {"a": 5.755, "b": 5.911, "c": 8.344}, "sites": [["Co", "4c", 0.25, 0.25, 0.25], ["Ga", "4a", 0, 0, 0], ["Ga", "4e", 0, 0.25, 0.6344], ["O", "8h", 0, 0.0052, 0.2351], ["O", "8i", 0.2352, 0.25, 0.9983]], "relaxed_in": "r²SCAN+D3", "starting_structure": "a calculated one from the Alexandria database"}, "values": {"electronic_permittivity": "3.89 (in HSE06, on the structure from r²SCAN+D3)", "static_permittivity": 10.3, "refractive_index": "1.973 (in HSE06, on the structure from r²SCAN+D3)", "birefringence": "0.022 (in HSE06, on the structure from r²SCAN+D3)", "lowest_optical_vibration_at_Γ_in_cm⁻¹": "141 (in r²SCAN+D3)", "highest_vibration_at_Γ_without_the_longitudinal_shift_in_cm⁻¹": "717 (in r²SCAN+D3)", "highest_vibration_at_Γ_with_the_longitudinal_shift_in_cm⁻¹": 724}, "notes_on_the_results": {"notes": ["Electronic permittivity ε∞, with the ions held: 3.86 along a, 3.95 along b and 3.87 along c, with a mean of 3.89. Well below the gap and above the vibrations, the mean gives a refractive index of 1.973, and the birefringence is 0.022.", "Born charges in e, as means over directions: Co +2.07 (principal values +1.77, +2.20 and +2.23), Ga1 +3.26, Ga2 +3.06, O1 −2.07 (principal values −2.50, −1.92 and −1.81), O2 −2.12 (principal values −2.62, −1.96 and −1.78).", "Static permittivity, with the ions free and the cell held: 11.1 along a, 10.5 along b and 9.28 along c, with a mean of 10.3. Of the 6.38 that the ions add to the mean, 1.45 comes from the vibration at 377 cm⁻¹ (kinetic energy 63% O and 33% Co), 1.44 from that at 391 cm⁻¹ (63% O and 36% Ga) and 1.19 from that at 402 cm⁻¹ (71% O, 18% Co and 11% Ga). The lowest vibration that adds 0.1 or more is at 174 cm⁻¹ (44% Co, 44% Ga and 12% O), and adds 0.12. The polar vibrations' mean frequency, weighted by what each adds and taken over inverse squares, is 337 cm⁻¹. That leaves out those under 151 cm⁻¹, which together add only 0.06.", "Optical vibrations at Γ, without the longitudinal shift, run from 141 to 717 cm⁻¹, and number 39. The lowest one's kinetic energy is 71% Co and 22% Ga, and the highest one's 100% O. With the field that a long polar wave brings, the highest frequency in any direction is 724 cm⁻¹, and that vibration's kinetic energy is 81% O and 15% Ga.", "For comparison, the crystal was relaxed again and calculated wholly in PBEsol, with a U of 3.32 eV on Co, without dispersion forces. Its volume there is 1.2% larger. That gives a mean electronic permittivity of 4.69 and a static one of 11.4, with the lowest vibration at 136 cm⁻¹."]}, "run_times": {"this_calculation": ["Our DFT code, r²SCAN+D3 finite-difference Γ-point phonons with their ground state (28 atoms, 90 k-points, spin-polarised): 54 min on 16 vCPUs (Intel Xeon).", "Our DFT code, r²SCAN+D3 single point with Berry-phase polarisation, 16 runs (28 atoms, 245 k-points, spin-polarised): 3.5 to 14 min each on 16 vCPUs, summing to 2.2 h.", "Our DFT code, HSE06 single point (28 atoms, 36 k-points, spin-polarised): 13 min on 16 vCPUs (Intel Xeon).", "Our DFT code, HSE06 DFPT permittivity and Born charges with their ground state (28 atoms, 36 k-points, spin-polarised): 34 min on 32 vCPUs (AMD EPYC).", "Our DFT code, PBEsol+U single point, 2 runs (28 atoms, 36 k-points, spin-polarised): 21 to 23 s each on 4 vCPUs (AMD EPYC).", "Our DFT code, PBEsol+U single point (28 atoms, 150 k-points, spin-polarised): 26 s on 16 vCPUs (AMD EPYC).", "Our DFT code, PBEsol+U search for the lowest filling of the orbitals (28 atoms, 8 k-points, spin-polarised, light settings): 55 s on 4 vCPUs (AMD EPYC).", "Our DFT code, PBEsol+U relaxation (28 atoms, 36 k-points, spin-polarised, 6 steps): 47 s on 16 vCPUs (AMD EPYC).", "Our DFT code, PBEsol+U single point with band energies, 2 runs (28 atoms, 150 k-points, spin-polarised): 19 s (bands at 4 k-points) and 36 s (bands at 72 k-points) on 16 vCPUs (AMD EPYC).", "Our DFT code, PBEsol+U DFPT Γ-point phonons, permittivity and Born charges with their ground state (28 atoms, 90 k-points, 360-point k-mesh for the field's response in a reduced basis, spin-polarised): 3.4 h on 16 vCPUs (Intel Xeon).", "Together these used 125 vCPU-hours."]}}